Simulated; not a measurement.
{"formula": "Zr5Ti5Sn6", "space_group": "Amm2", "property": "relaxed structure and formation energy", "method": {"name": "r²SCAN", "program": "dft", "known_error": "On alloys and other crystals with few anions or none in our tests, it missed measured formation enthalpies by 0.05 eV per atom and volumes by 1.5% on average. Its competing phases and elements may have used any of our builds. Put on one zero, their energies agreed within 0.13 meV per atom in nine of ten, but about one magnetic run in fifty ended in another state."}, "notes": ["A learned potential took the relaxation's first steps, and DFT finished it. No distortion of lower symmetry was looked for, except any that an order of spins or orbitals brings, so the crystal may be unstable against one.", "The values with spin–orbit coupling rest on a further run, with no atom moved. All the others leave it out.", "The hull is built from a list of measured and predicted phases of these elements, in the same method. Most of those were relaxed by a learned potential and then loosely by DFT, which in a few left the potential's cell as it was.", "In our tests the cohesive energies of 22 transition metals missed by 0.4 eV per atom on average, and a compound carries its elements' errors in proportion.", "The states at the Fermi level are averaged over about 0.1 eV.", "A label such as Zr1 counts that element's sites, in the structure's order.", "Our list of phases has no other structure of this formula, so none was compared.", "r²SCAN puts grey tin, the reference for Sn, about 0.1 eV per atom too far below white tin, the metal (against the real difference in Mehl et al., arXiv:2010.07168). So a metal's formation energy can be about 0.1 eV too high for each Sn atom, as our fit to measured intermetallics also finds, with a wide scatter. That changes its energy above the hull only where elemental Sn is a competing phase."], "values": {"formation_energy_eV_per_atom": -0.554, "energy_above_hull_meV_per_atom": 4, "cohesive_energy_eV_per_atom": 5.02, "band_gap_eV": 0.0, "states_at_fermi_level_per_eV_per_atom": 0.6, "unenhanced_sommerfeld_coefficient_mJ_per_K2_per_mol_of_atoms": 1.4, "density_g_per_cm3": 7.08, "volume_Å3_per_atom": 20.64, "magnetic_order": "none", "formation_energy_with_spin_orbit_eV_per_atom": -0.556, "band_gap_with_spin_orbit_eV": 0.0, "states_at_fermi_level_with_spin_orbit_per_eV_per_atom": 0.6, "dimensions_of_bonding": 3, "is_polar": true, "nearest_neighbours_Å": {"Ti–Ti": 2.78, "Ti–Sn": 2.81, "Zr–Sn": 2.88}, "neighbours": {"Zr1": "5 Sn (2 at 2.88, 1 at 2.96 and 2 at 3.06 Å), 6 Zr (4 at 3.44 and 2 at 3.49 Å) and 4 Ti at 3.46 Å", "Zr2": "5 Sn at 2.88 to 3.08 Å, 4 Zr (1 at 3.35, 2 at 3.41 and 1 at 3.49 Å) and 6 Ti (2 at 3.45, 2 at 3.47 and 2 at 3.58 Å)", "Zr3": "5 Sn at 2.90 to 3.09 Å, 5 Zr (1 at 3.40, 2 at 3.41 and 2 at 3.44 Å) and 5 Ti (2 at 3.47, 2 at 3.53 and 1 at 3.57 Å)", "Ti1": "5 Sn (2 at 2.81, 1 at 2.86 and 2 at 3.02 Å), 4 Ti at 3.44 Å and 6 Zr (4 at 3.45 and 2 at 3.57 Å)", "Ti2": "3 Ti (1 at 2.78, 1 at 2.79 and 1 at 3.44 Å), 6 Sn at 2.87 to 2.91 Å and 5 Zr at 3.46 to 3.58 Å", "Sn1": "3 Zr (2 at 2.88 and 1 at 2.96 Å), 6 Ti (4 at 2.90 and 2 at 3.02 Å) and 2 Sn at 3.25 Å", "Sn2 and Sn4": "5 Ti at 2.81 to 2.91 Å, 4 Zr at 2.90 to 3.08 Å and 2 Sn at 3.25 Å", "Sn3": "4 Ti (2 at 2.87 and 2 at 2.89 Å), 5 Zr at 2.88 to 3.09 Å and 2 Sn at 3.25 Å"}, "lowest_mixture_of_other_formulas": [{"formula": "Zr3Ti2Sn3", "space_group": "P6_3/mcm", "share_of_atoms": 0.788, "formation_energy_eV_per_atom": -0.59, "structure_is_by_analogy": true}, {"formula": "ZrTi6Sn4", "space_group": "R-3m", "share_of_atoms": 0.185, "formation_energy_eV_per_atom": -0.446, "structure_is_from": "OQMD"}, {"formula": "Ti6Sn5", "space_group": "P6_3/mmc", "share_of_atoms": 0.026, "formation_energy_eV_per_atom": -0.397, "structure_is_from": "the Materials Project"}], "energy_above_that_mixture_meV_per_atom": 4}, "structure": {"cell": {"a": 5.566, "b": 14.182, "c": 8.366}, "sites": [["Zr", "2a", 0, 0, 0], ["Zr", "4d", 0, 0.1183, 0.3661], ["Zr", "4e", 0.5, 0.1198, 0.1298], ["Ti", "2b", 0.5, 0, 0.5048], ["Ti", "8f", 0.2503, 0.168, 0.7511], ["Sn", "2a", 0, 0, 0.6465], ["Sn", "2b", 0.5, 0, 0.8469], ["Sn", "4d", 0, 0.2013, 0.0485], ["Sn", "4e", 0.5, 0.1956, 0.4518]], "relaxed_in": "r²SCAN", "before_relaxation": {"source": "a guess, made by putting other elements into another crystal's structure, and relaxing or resizing it with learned potentials", "space_group": "Amm2", "cell": {"a": 5.578, "b": 14.173, "c": 8.392}, "sites": [["Zr", "2a", 0, 0, 0], ["Zr", "4d", 0, 0.1162, 0.3606], ["Zr", "4e", 0.5, 0.1176, 0.1302], ["Ti", "2b", 0.5, 0, 0.503], ["Ti", "8f", 0.2505, 0.1685, 0.7486], ["Sn", "2a", 0, 0, 0.6459], ["Sn", "2b", 0.5, 0, 0.8433], ["Sn", "4d", 0, 0.2027, 0.0438], ["Sn", "4e", 0.5, 0.1968, 0.4511]]}}, "notes_on_the_results": {"notes": ["The formation energy is relative to ω-Zr (lower in r²SCAN than its usual form), ω-Ti (lower in r²SCAN than its usual form) and grey Sn.", "The relaxed crystal is itself among the listed phases, one built by analogy with a form of Hf₅Zr₅Sn₆.", "No lower state came from starting with parallel or opposed spins."]}, "run_times": {"relaxation_and_ground_state": ["The learned potential PET-MAD, first guess at the structure, which DFT may not use (16 atoms): 14 s on 4 vCPUs (AMD EPYC).", "r²SCAN single point, 5 runs (16 atoms): from 35 s (175 k-points, light settings) to 55 s (36 k-points, spin-polarised) on 4 vCPUs (AMD EPYC), summing to 3.5 min.", "r²SCAN single point, 9 runs: from 18 s (16 atoms, 252 k-points, light settings) to 80 s (32 atoms, 126 k-points, spin-polarised, light settings) on 16 vCPUs (AMD EPYC), summing to 6.3 min.", "r²SCAN relaxation (16 atoms, 120 k-points, 5 steps): 24 s on 16 vCPUs (AMD EPYC).", "r²SCAN single point with band energies (16 atoms, 175 k-points, bands at 137 k-points): 35 s on 16 vCPUs (AMD EPYC).", "r²SCAN single point with density of states (16 atoms, 60 k-points, 480-point k-mesh for the density of states): 19 s on 16 vCPUs (AMD EPYC).", "r²SCAN+SOC single point with density of states (16 atoms, 60 k-points, 480-point k-mesh for the density of states): 62 s on 16 vCPUs (AMD EPYC).", "Together these used 2.6 vCPU-hours."]}}